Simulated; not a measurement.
{"formula": "ZrVO4", "space_group": "C2/m", "property": "Raman spectrum", "method": {"name": "harmonic modes at Γ, from force constants by displacements in r²SCAN+U, and Raman tensors by perturbation theory in PBEsol, with Placzek's formula for a powder's areas at 532 nm and 300 K, off resonance", "program": "The DFT code, with our own scripts for the modes, their symmetries and their areas", "known_error": "In our tests on 11 magnets with a gap, ten of them with a U, half of 62 measured Raman lines were met within 1.2%, and nine in ten within 3.8%."}, "notes": ["Strongest means of largest area. Widths aren't calculated, and a narrow line may stand taller.", "At third order the DFT code takes a magnet only in a GGA without a U, whose gap is usually far too narrow, and the response may then be several times too large. So the lines' areas, the permittivity and any longitudinal frequency are unsettled, and nothing that rests on them counts as a value.", "Only a few kinds of bond are examined in naming a mode's motion, so it may also stretch others.", "Scattering by magnons is left out.", "The remaining notes are on the crystal's structure and ground state.", "r²SCAN+U can choose the wrong magnetic order, or give one to a crystal that really has none.", "A U can give moments to a compound with one d electron that really has none, as it does the metal SrVO₃, and VO₂, whose ions really pair."], "caution": "Some of these results are doubtful; see the notes after them.", "values": {"lines_allowed_by_symmetry": 18, "strongest_line_cm-1": null, "strongest_line_percent_of_area": null, "strongest_line_efficiency_1e-9_per_cm_per_sr": null, "total_efficiency_1e-9_per_cm_per_sr": null, "lines": [{"frequency_cm-1": 107, "symmetry": "Bg", "area_percent_of_strongest": null, "kinetic_energy_and_motion": "Zr 70%"}, {"frequency_cm-1": 117, "symmetry": "Ag", "area_percent_of_strongest": null, "kinetic_energy_and_motion": "Zr 56%, V 26%, O 17%"}, {"frequency_cm-1": 142, "symmetry": "Ag", "area_percent_of_strongest": null, "kinetic_energy_and_motion": "O 67%, Zr 29%"}, {"frequency_cm-1": 157, "symmetry": "Bg", "area_percent_of_strongest": null, "kinetic_energy_and_motion": "O 57%, V 29%"}, {"frequency_cm-1": 197, "symmetry": "Bg", "area_percent_of_strongest": null, "kinetic_energy_and_motion": "O 97%"}, {"frequency_cm-1": 197, "symmetry": "Ag", "area_percent_of_strongest": null, "kinetic_energy_and_motion": "V 45%, Zr 30%, O 25%"}, {"frequency_cm-1": 255, "symmetry": "Bg", "area_percent_of_strongest": null, "kinetic_energy_and_motion": "V 54%, O 41%"}, {"frequency_cm-1": 273, "symmetry": "Ag", "area_percent_of_strongest": null, "kinetic_energy_and_motion": "O 70%, V 18%"}, {"frequency_cm-1": 332, "symmetry": "Ag", "area_percent_of_strongest": null, "kinetic_energy_and_motion": "O 48%, Zr 33%, V 19%"}, {"frequency_cm-1": 371, "symmetry": "Ag", "area_percent_of_strongest": null, "kinetic_energy_and_motion": "O 49%, Zr 27%, V 24%"}, {"frequency_cm-1": 405, "symmetry": "Ag", "area_percent_of_strongest": null, "kinetic_energy_and_motion": "O 90%"}, {"frequency_cm-1": 442, "symmetry": "Ag", "area_percent_of_strongest": null, "kinetic_energy_and_motion": "O 71%, V 27%"}, {"frequency_cm-1": 497, "symmetry": "Ag", "area_percent_of_strongest": null, "kinetic_energy_and_motion": "O 95%; stretches V–O"}, {"frequency_cm-1": 510, "symmetry": "Bg", "area_percent_of_strongest": null, "kinetic_energy_and_motion": "O 94%"}, {"frequency_cm-1": 525, "symmetry": "Ag", "area_percent_of_strongest": null, "kinetic_energy_and_motion": "O 90%"}, {"frequency_cm-1": 634, "symmetry": "Bg", "area_percent_of_strongest": null, "kinetic_energy_and_motion": "O 96%"}, {"frequency_cm-1": 680, "symmetry": "Ag", "area_percent_of_strongest": null, "kinetic_energy_and_motion": "O 94%; stretches V–O"}, {"frequency_cm-1": 887, "symmetry": "Ag", "area_percent_of_strongest": null, "kinetic_energy_and_motion": "O 84%, V 16%; stretches V–O"}], "optical_modes_by_where_symmetry_allows_them": {"Raman": "12Ag + 6Bg", "infrared": "5Au + 10Bu"}, "mean_electronic_permittivity_in_PBEsol": null}, "structure": {"cell": {"a": 12.787, "b": 3.865, "c": 6.688, "beta": 107.46}, "sites": [["Zr", "4i", 0.1047, 0, 0.2123], ["V", "4i", 0.1951, 0, 0.7961], ["O", "4i", 0.0608, 0, 0.8799], ["O", "4i", 0.1284, 0, 0.5388], ["O", "4i", 0.2654, 0, 0.1387], ["O", "4i", 0.3448, 0, 0.7664]], "relaxed_in": "r²SCAN+U (U = 1 eV on V)", "starting_structure": "a calculated one from the Alexandria database"}, "ground_state": {"method": "r²SCAN+U", "program": "dft", "energy_above_hull_meV_per_atom": 56, "magnetic_order": "antiferromagnetic", "kind_of_order_is_decided_in_this_method": false}, "notes_on_the_results": {"notes": ["Those differ slightly, which adds to the error of any difference between the runs, and can by itself fail a check.", "By the unsettled areas, the line of largest area, at 887 cm⁻¹ and of symmetry Ag, has an efficiency of 347622 × 10⁻⁹ per cm and steradian, and 23% of the area of all the lines. Together, they have 1511965 × 10⁻⁹ per cm and steradian.", "The line at 680 cm⁻¹ is 84% as strong as the strongest, so a small error could make them change places.", "In the vibration at 887 cm⁻¹, with the largest move of an atom taken as 0.1 Å, the first-order changes of length include +0.02 to +0.13 Å for V–O (1.68 to 1.98 Å long, and changing most at 1.68) and −0.09 to −0.01 Å for Zr–O (2.02 to 2.25 Å long, and changing most at 2.11).", "For the three strongest lines by the unsettled areas, the sites with at least 15% of the kinetic energy are: O2 (71%) and V (16%) in the Ag line at 887 cm⁻¹; O1 (85%) in the Ag line at 680 cm⁻¹; Zr (33%), O2 (31%) and V (19%) in the Ag line at 332 cm⁻¹. An element's sites are numbered in the structure's order.", "The Raman tensors hadn't quite settled with the k-points and the real-space grids. The DFT code bounds their error by 15% of the largest entry, and a strength goes as their square.", "With a least direct gap of only 0.42 eV in PBEsol, the Raman strengths are rough, and in our test a gap of 1.2 eV gave ZnO the wrong strongest line. They grow fast as a gap narrows, so any error in the gap shows in them, and a laser of 2.33 eV that is near the real gap, or above it, gives other strengths, by resonance.", "A separate calculation of its harmonic spectrum, by frozen waves, found no imaginary mode at its own wavevectors.", "The remaining notes are on the crystal's structure and ground state.", "Another structure of this formula, one from Alexandria in space group P2/c, lies 51 meV per atom below the crystal.", "The magnetic order is undecided, since the lowest states are too close to rank with confidence.", "The gap depends on the order: in r²SCAN+U and on the same k-points, another state, with a net moment of 1.0 μB per formula unit, has a gap that is 0.08 eV narrower."]}, "run_times": {"this_property": ["r²SCAN+U finite-difference Γ-point phonons with their ground state (24 atoms, 60 k-points, spin-polarised): 26 min on 16 vCPUs (AMD EPYC).", "PBEsol single point (24 atoms, 36 k-points, spin-polarised): 26 s on 4 vCPUs (Intel Xeon).", "PBEsol DFPT Raman tensors and χ⁽²⁾ with their ground state (24 atoms, 48 k-points, 240-point k-mesh for the field's response in a reduced basis, spin-polarised): 56 min on 16 vCPUs (AMD EPYC).", "PBEsol DFPT Raman tensors and χ⁽²⁾ with their ground state (24 atoms, 120 k-points, 384-point k-mesh for the field's response in a reduced basis, spin-polarised): 63 min on 32 vCPUs (AMD EPYC).", "PBEsol single point (24 atoms, 36 k-points, spin-polarised): 31 s on 4 vCPUs (Intel Xeon).", "PBEsol single point (24 atoms, 120 k-points, spin-polarised): 37 s on 16 vCPUs (Intel Xeon).", "PBEsol single point with band energies, 2 runs (24 atoms, 120 k-points, spin-polarised): 41 s (bands at 46 k-points) and 1.7 min (bands at 150 k-points) on 16 vCPUs (Intel Xeon).", "Together these used 56 vCPU-hours."]}}